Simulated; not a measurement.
{"formula": "ZrCuAu2Zn2", "space_group": "P-3m1", "property": "Bader charges", "method": {"name": "r²SCAN, with Bader's analysis of the density", "program": "our DFT code", "known_error": "In our tests on over 100 crystals, our DFT code's and VASP's mean charges of an element differed by 0.01 e in the median, and by about 0.3 e at most, in perchlorates, where our DFT code's match a calculation with all the electrons."}, "notes": ["A Bader charge is not an oxidation state: in a salt it's usually smaller, and in an alloy it also counts how the atoms share the space.", "Our own script averages the atoms' charges, and gives any maximum of the density on a bond between two like atoms of a non-metal or metalloid to those atoms.", "Electrons between the atoms, as in an electride, count as an atom's unless the density has a maximum there.", "The values leave out spin–orbit coupling."], "structure": {"cell": {"a": 4.378, "c": 5.93}, "sites": [["Zr", "1a", 0, 0, 0], ["Cu", "1b", 0, 0, 0.5], ["Au", "2d", "1/3", "2/3", 0.2425], ["Zn", "2d", "1/3", "2/3", 0.6903]], "relaxed_in": "r²SCAN", "starting_structure": "a calculated one from the Alexandria database"}, "values": {"mean_charges_e": {"Zr": 1.76, "Cu": -0.03, "Au": -1.21, "Zn": 0.34}, "mean_basin_volumes_Å3": {"Zr": 14.0, "Cu": 13.6, "Au": 22.8, "Zn": 12.6}}, "ground_state": {"method": "r²SCAN", "program": "our DFT code", "energy_above_hull_meV_per_atom": 59, "magnetic_order": "none"}, "run_times": {"this_property": ["Our DFT code, r²SCAN single point with Bader charges (6 atoms, 972 k-points): 21 s on 4 vCPUs (AMD EPYC)."]}}